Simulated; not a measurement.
{"step": "cyclo[CH2CH2CH2CH2CHCH]* → cyclo[CH2CH2CH2CHCHCH]* + H*", "face": "RuAl(110)", "about": "Part of a network of reactions for the thermal atomic layer deposition of RuAl on itself. The slab was cut from the crystal at rev-vdW-DF2's lattice (a = 2.993 Å), and is 6.3 Å thick, with its lowest 50% of atoms held and Al and Ru outermost. In rev-vdW-DF2 its surface energy is 42% above that of the lowest face that was tried, (100), at chemical potentials midway between those of the film's equilibria with its two neighbouring solids. In rev-vdW-DF2's tests of this slab with Cl, CO and an adatom, a finer k-mesh than the energies' moved an energy of adsorption by up to 0.007 eV (0.4%), a wider cell (where the site was the same) by 0.01 eV (0.6%), and more held layers by 0.05 eV (2.7%), where the percentages are of those energies' mean size. The clean slab has no moment in rev-vdW-DF2, but r²SCAN+rVV10 has a magnetic state that is 1 meV an atom lower, which isn't used.", "method": "Plane-wave PAW DFT in our DFT code. rev-vdW-DF2 made the structures and vibrations, from starts that learned potentials proposed, and r²SCAN+rVV10, optB88-vdW and RPBE are single points on those structures. optB88-vdW is close kin to rev-vdW-DF2, so their agreement shows little, and RPBE has no dispersion, so it binds large fragments too weakly. A star marks what is adsorbed. Each fragment is alone in its cell on a clean face, where a film that grows is crowded and rough. Energies are electronic, with no zero-point energy unless they say so. The slab is Al32Ru32, with its lowest 32 atoms held, in a cell of 1.01 nm² by 25 Å, with a dipole correction. Its k-mesh is 2×2 shifted for structures and 3×3 for energies, which are extrapolated from a Gaussian smearing of 0.2 eV. Each energy had a search for lower electronic states. rev-vdW-DF2's also tested for a magnet, and the other methods have spin only where it found one. Wavenumbers are with the slab held still, so by the reduced mass the stretch of a bond to one of its atoms is too low, by up to about half where that atom is much the lighter. Reactants and products are each at their lowest found, and apart, from runs that aren't among those timed here. Free molecules and solids were relaxed in rev-vdW-DF2 too, in cells and meshes of their own, and each method has one cutoff for them and the slab. Atoms count as bonded within 1.22 times the sum of their covalent radii plus 0.1 Å, and hollows of different stacking aren't told apart.", "search": "The learned potential PET-MAD began 18 scans and 40 guesses with the bonds half made, and refined the lowest, which it also tried at 24 other places. Another learned potential climbed from 32 copies of the lowest tops. DFT tried 4 of the lowest paths, and a lower one may exist. Moves between sites and conformers are taken to be faster than the step. One calculator jumped between all these structures, which is the likely cause of any warning on its trajectory's energy.", "known_errors": ["Against 15 barriers of small molecules on Ru, Rh, Ir and NiAl, derived from measurements (three are those of functionals that match molecular beams, one of them RPBE), the mean absolute error was 0.41 eV (46% of the mean size) in rev-vdW-DF2, 0.50 (55%) in r²SCAN+rVV10, 0.35 (39%) in optB88-vdW and 0.16 (18%) in RPBE. On average rev-vdW-DF2 put the 7 from the gas 0.56 eV (77%) too low, the 5 splittings on the surface 0.29 eV (31%) too low and the 3 recombinations 0.28 eV (22%) too high. In rev-vdW-DF2, 29 differences between them of over 0.2 eV (0.87 on average) were 58% off, and 86% had the right sign. So rev-vdW-DF2 missed our pass mark (0.2 eV and 25%, with differences under 50% off and 85% right in sign). RPBE met it. Trends between faces are barely tested. No measured case had a halogen, a precursor or a large ligand, or was on Mo or a silicide.", "A random 162 steps were searched again on PET-MAD alone, about three times as hard and from another seed. In rev-vdW-DF2 its top was over 0.1 eV lower (about 14% of a typical barrier) in 24, and that much higher in 11. Only 10 of the lower ones were converged saddles that lead to the products, and those were at most 0.5 eV lower.", "As a test of the program alone, VASP made r²SCAN+rVV10 single points on the same structures for 1099 steps of smaller fragments without spin. Its barriers differed from our DFT code's by a mean 0.004 eV (0.6% of their mean size), and by at most 0.03."], "outcome": "The top is a saddle that was converged on DFT's forces, with a negative curvature along its mode. DFT relaxations from its two sides gave the structures before and after it. Those could stop at 0.05 eV/Å, so either may be a shelf and no true minimum.", "top_above_the_reactants_eV": {"rev-vdW-DF2": 0.17, "r²SCAN+rVV10": 0.08, "optB88-vdW": 0.28, "RPBE": 0.3, "range": "0.22 eV, 106% of their mean size (0.20 eV without RPBE)"}, "top_above_the_free_molecule_eV": {"rev-vdW-DF2": -1.11, "r²SCAN+rVV10": -1.33, "optB88-vdW": -0.98, "RPBE": 0.26, "range": "1.59 eV, 173% of their mean size (0.35 eV without RPBE)", "signs": "differ, but only by RPBE's"}, "reaction_energy_eV": {"rev-vdW-DF2": -0.45, "r²SCAN+rVV10": -0.63, "optB88-vdW": -0.31, "RPBE": -0.23, "range": "0.40 eV, 99% of their mean size (0.32 eV without RPBE)", "signs": "agree"}, "rates": {"about": "By transition-state theory, at kT/h over the highest in free energy of the top and the two sides, with no tunnelling, diffusion or count of equivalent paths. Where two fragments meet, a constant is per site, and is to be multiplied by both coverages. The adsorbate's atoms vibrate harmonically on a rigid slab, with imaginary modes and those under 50 cm⁻¹ raised to that, which understates the entropy of what is loosely bound.", "°C": [200, 300, 400], "forward": {"rev-vdW-DF2_zero_point_change_to_the_top_eV": -0.14, "rev-vdW-DF2_prefactor_over_the_top_at_300_°C_per_s": "2.3e+12", "log10_rate_constant_per_s": {"rev-vdW-DF2": [11.9, 12.1, 12.2], "r²SCAN+rVV10": [12.9, 12.9, 12.8], "optB88-vdW": [10.8, 11.2, 11.4], "RPBE": [10.6, 10.9, 11.2], "range": [2.3, 2.0, 1.6], "range_without_RPBE": [2.1, 1.7, 1.4]}}, "backward": {"rev-vdW-DF2_zero_point_change_to_the_top_eV": 0.02, "rev-vdW-DF2_prefactor_over_the_top_at_300_°C_per_s": "1.2e+13", "log10_rate_constant_per_s": {"rev-vdW-DF2": [6.2, 7.4, 8.3], "r²SCAN+rVV10": [5.2, 6.6, 7.6], "optB88-vdW": [6.6, 7.8, 8.6], "RPBE": [7.2, 8.3, 9.0], "range": [2.0, 1.7, 1.4], "range_without_RPBE": [1.4, 1.2, 1.0]}}, "from_the_gas": {"about": "Of an ideal gas that is trapped at every collision, and then either leaves or takes this step, on 15 sites a nm².", "collisions_per_site_and_s_at_10_Pa": [8900.0, 8100.0, 7500.0], "log10_chance_per_collision": {"rev-vdW-DF2": [0.0, 0.0, 0.0], "r²SCAN+rVV10": [0.0, 0.0, 0.0], "optB88-vdW": [0.0, 0.0, 0.0], "RPBE": [-6.2, -5.9, -5.6], "range": [6.2, 5.9, 5.6], "range_without_RPBE": [0.0, 0.0, 0.0]}}}, "in_rev-vdW-DF2": {"apart": {"cyclo[CH2CH2CH2CH2CHCH]*": "C to 1 Ru (×2); H to 1 Ru", "cyclo[CH2CH2CH2CHCHCH]*": "C to 1 Ru (×2); C to 2 Ru; H to 1 Ru", "H*": "H to 2 Ru"}, "along_the_path": {"before": {"eV_against_the_top_on_the_structures_mesh": -0.02, "parting_C5–H7_Å": 1.25, "bonded": "C to 1 Ru (×3); H to 1 Ru"}, "top": {"eV_against_the_top_on_the_structures_mesh": 0.0, "parting_C5–H7_Å": 1.43, "bonded": "C to 1 Ru (×3); H to 1 Ru"}, "after": {"eV_against_the_top_on_the_structures_mesh": -0.55, "parting_C5–H7_Å": 2.61, "bonded": "C to 1 Ru (×3); H to 1 Al and 2 Ru"}}, "at_the_top": {"bonds_to_the_slab_Å": {"C1–Ru(s)": [2.15], "C3–Ru(s)": [2.23], "C5–Ru(s)": [2.3], "H7–Ru(s)": [1.71]}, "own_bonds_Å": {"C1–C3": 1.47, "C3–C5": 1.46, "C5–C8": 1.53, "C8–C11": 1.53, "C1–C14": 1.53, "C11–C14": 1.53}, "bader_charge_e": -0.33, "bader_charges_e": {"C1": -0.14, "C3": -0.17, "C5": -0.08, "C8": 0.05, "C11": 0.03, "C14": 0.04}, "work_function_eV": {"clean": 4.91, "with_it": 4.0}, "d_band_centre_of_the_bonded_atoms_when_clean_eV": -0.83, "largest_move_of_a_slab_atom_Å": 0.29, "wavenumbers_cm-1": "609i 61 64 115 177 212 281 327 346 451 463 490 595 655 774 804 827 871 886 921 985 1006 1051 1063 1109 1119 1157 1178 1240 1269 1291 1296 1326 1346 1361 1415 1417 1429 1741 2798 2847 2865 2909 2933 2955 2959 2963 2995", "structure_Å": "C1 0.00 0.00 2.17; H2 1.06 0.26 2.37; C3 -0.20 -1.46 2.13; H4 0.71 -2.06 2.28; C5 -1.44 -2.08 2.55; H6 -1.31 -3.10 2.92; H7 -2.30 -2.53 1.49; C8 -2.40 -1.27 3.42; H9 -2.11 -1.47 4.46; H10 -3.44 -1.64 3.31; C11 -2.35 0.24 3.17; H12 -2.89 0.48 2.23; H13 -2.92 0.76 3.96; C14 -0.92 0.77 3.12; H15 -0.48 0.68 4.13; H16 -0.91 1.84 2.88; Ru(s) 0.41 0.59 0.14; Ru(s) -1.31 -1.92 0.25"}}, "notes": ["No barrier was sought between the gas and its adsorbed state."], "run_times": ["a search for a fragment's poses with the learned potential PET-MAD (80 atoms): 416 s on 16 vCPUs (AMD EPYC).", "a search for a step's saddles with the learned potential PET-MAD (80 atoms): 802 s on 16 vCPUs (AMD EPYC).", "rev-vdW-DF2 search for a saddle and its ends in our DFT code, with the learned potential PET-MAD choosing the steps, 2 runs (80 atoms): 266 to 525 s each on 16 vCPUs (AMD EPYC).", "rev-vdW-DF2 relaxation of a slab in our DFT code (64 atoms): 22 s on 16 vCPUs (AMD EPYC).", "rev-vdW-DF2 single point on a slab in our DFT code, with a search for lower electronic states, 3 runs (64 to 80 atoms): 15 to 615 s each on 16 vCPUs (AMD EPYC, Intel Xeon).", "r²SCAN+rVV10 single point on a slab in our DFT code, with a search for lower electronic states, 2 runs (64 to 80 atoms): 103 to 202 s each on 16 vCPUs (AMD EPYC, Intel Xeon).", "optB88-vdW single point on a slab in our DFT code, with a search for lower electronic states, 2 runs (64 to 80 atoms): 29 to 32 s each on 16 vCPUs (AMD EPYC).", "RPBE single point on a slab in our DFT code, with a search for lower electronic states, 2 runs (64 to 80 atoms): 24 to 54 s each on 16 vCPUs (AMD EPYC).", "searches for saddles and their ends with a learned potential, and not DFT (80 atoms): 8 s on one shared H100.", "rev-vdW-DF2 force constants of an adsorbate by finite differences in our DFT code, 3 runs (80 atoms): 296 to 642 s each on 16 vCPUs (AMD EPYC)."]}